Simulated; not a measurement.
{"formula": "SrCa3Ni", "space_group": "Pmn2_1", "property": "orbital make-up of the electronic states", "method": {"name": "r²SCAN+rVV10, with Löwdin's projections of the states", "program": "our DFT code", "known_error": "In our tests on 61 crystals, our DFT code and VASP agreed within 0.05 eV on a centre and 1 point on a share nine times in ten, but another choice of orbitals often changes a share by 10 to 60% of itself, and typically moves a centre by 0.1 eV, or by 0.3 for an early metal's d and 0.7 for a metal's p."}, "notes": ["Our DFT code projects the states on free atoms' orbitals, made orthogonal by Löwdin's method, and our own script averages over energy, so counts and shares are approximate.", "A shell's centre is the mean energy of the middle 80% of its filled states, over all its element's atoms, and its marks are the means around their 10% and 90% points. Its count includes its share of the bonds, so a formally empty shell has one too.", "Energies are from the Fermi level, and states are counted down to −12 eV. A shell may have gaps between its marks, so its centre is a mean and needn't be a level. Weight in a distant band can pull a mark far out, and the centre too.", "Densities of states are of both spins, and are converged to about 5%, except beside narrow peaks and in dips. Those at the Fermi level are averaged over about 0.1 eV, so beside a steep edge they take in its tail.", "The rest of the states lies in shells that aren't named, such as most elements' outer s, or in no orbital, as between the atoms. Most metals' empty p shells aren't projected on, so their neighbours' counts and shares take in part of that weight.", "The empty d shells of Sr and Ca are projected on for the shares, and not for the counts.", "The d shells of Sr and Ca are wide enough to take in part of the neighbours' states, so their weight at the Fermi level can be too high."], "caution": "The crystal's structure or ground state is in some doubt; see the notes after the results.", "structure": {"cell": {"a": 7.962, "b": 6.959, "c": 6.614}, "sites": [["Sr", "2a", 0, 0.1638, 0], ["Ca", "2a", 0, 0.8215, 0.487], ["Ca", "4b", 0.249, 0.3454, 0.4923], ["Ni", "2a", 0, 0.5077, 0.2454]], "relaxed_in": "r²SCAN+rVV10", "starting_structure": "a calculated one from the Alexandria database"}, "values": {"filled_shells": {"Ni 3d": {"electrons_per_atom": 9.2, "centre_eV": -1.61, "lower_mark_eV": -1.7, "upper_mark_eV": -1.4}}, "states_at_the_fermi_level_per_eV_per_atom": 0.59, "mean_states_per_eV_per_atom_in_ranges_from_the_fermi_level": {"−1.5 to 0 eV": 0.74, "−0.3 to 0 eV": 0.51, "0 to 0.3 eV": 0.93, "0 to 1.5 eV": 1.09}, "shares_at_the_fermi_level_percent": {"Ca 3d": 38, "Sr 4d": 24, "Ni 3d": 4, "the rest": 35}, "states_at_the_fermi_level_per_eV_per_atom_of_its_element": {"Sr 4d": 0.7, "Ca 3d": 0.37, "Ni 3d": 0.11}}, "ground_state": {"method": "r²SCAN+rVV10", "program": "our DFT code", "energy_above_hull_meV_per_atom": 55, "magnetic_order": "none"}, "notes_on_the_results": {"notes": ["Within 1.5 eV of the Fermi level the density of states, per eV and atom and averaged over about 0.1 eV, is highest (4.09) at the lower end of that range. Within 1.5 eV of the Fermi level it is lowest (0.50) at −1.20 eV.", "The remaining notes are on the crystal's structure and ground state.", "Another structure of this formula, one from Alexandria in space group P-1, lies 12 meV per atom below the crystal."]}, "run_times": {"this_property": ["Our DFT code, r²SCAN+rVV10 single point with density of states, 2 runs (10 atoms, 150 k-points, 900-point k-mesh for the density of states): 45 to 87 s each on 16 vCPUs.", "Of these, the runs added for the analysis of the shells (methods run: r²SCAN+rVV10) used 23 vCPU-minutes.", "Of these, the runs added for the analysis of the Fermi level (methods run: r²SCAN+rVV10) used 12 vCPU-minutes.", "A calculation may also rest on runs that weren't added for it."]}}